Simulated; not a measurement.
{"formula": "HfNb2Pd9", "space_group": "I4/mmm", "property": "optical response and colour of a metal", "method": {"name": "r²SCAN", "program": "dft", "known_error": "In our tests on 21 metals, its reflectance near 633 nm missed the measured one by 4 percentage points in the median, but by 19 to 28 in copper, TiN and AuAl₂, and in an earlier test by 38 in VN."}, "notes": ["The spectrum is that of independent particles, without local fields or spin–orbit coupling. The free electrons' damping isn't calculated, but taken as 0.1 eV. The transitions between bands are smeared by 0.1 eV, and their lifetimes, which would smooth peaks and dips, are left out.", "A reflectance is a flat surface's at normal incidence, and the colour is that of its mirror reflection in daylight. They and ε are means over polarisations. The film is free-standing and has that mean ε, and the sunlight is AM1.5G. The sphere is far smaller than the wavelength, and a value for a range is a mean over photon energy.", "The lowest plasmon is taken as the first energy at which ε₁ rises through zero with an ε₂ under 2, or under 5 if that zero is sharp. The strongest peak of energy loss can lie far higher. Over 8 eV ε₁ often grazes zero, so the plasmon can be many eV wide, and another zero could have counted. Its energy hasn't been tested against measurement."], "structure": {"cell": {"a": 3.924, "c": 24.116}, "sites": [["Hf", "2a", 0, 0, 0], ["Nb", "4e", 0, 0, 0.3333], ["Pd", "2b", 0, 0, 0.5], ["Pd", "4d", 0, 0.5, 0.25], ["Pd", "4e", 0, 0, 0.1679], ["Pd", "8g", 0, 0.5, 0.0857]], "relaxed_in": "r²SCAN", "starting_structure": "a calculated one, made by putting other elements into a structure from the Materials Project or the Crystallography Open Database and relaxing it with the learned potential PET-OMat"}, "values": {"unscreened_plasma_energy_of_free_electrons_eV": 4.07, "least_unscreened_plasma_energy_over_polarisations_eV": 2.75, "polarisation_of_plasmon_and_onset": "across c", "lowest_plasmon_eV": 9.7, "interband_onset_eV": null, "reflectance_percent": {"450 nm": 59, "550 nm": 54, "633 nm": 54, "650 nm": 53}, "permittivity_at_633_nm": {"ε1": 15, "ε2": 27}, "interband_ε2": {"0.5 eV": 16, "0.75 eV": 14, "1 eV": 19, "1.25 eV": 24, "1.5 eV": 25, "2 eV": 26, "3 eV": 29, "5 eV": 8.4}, "colour_CIELAB": {"L*": 78, "a*": 1, "b*": -4, "C*": 5}, "sunlight_absorbed_by_an_opaque_piece_percent": 45, "daylight_through_a_10_nm_film_percent": 15, "width_of_hyperbolic_range_eV": 0.0, "absorption_of_a_small_sphere_in_water_um2_per_um3": {"400 to 700 nm": 7.3, "700 to 1350 nm": 3.5}, "mean_interband_ε2_from_800_to_2500_nm": 20}, "ground_state": {"method": "r²SCAN", "program": "dft", "energy_above_hull_meV_per_atom": 22, "magnetic_order": "none"}, "notes_on_the_results": {"notes": ["The free electrons' plasma energy is 4.07 eV (4.6 across c and 2.8 along c). The plasmon is given for light polarised across c, where the crystal conducts best. That polarisation's ε₁ first rises through zero at 0.76 eV, but with an ε₂ of 19 that is too damped to count as a plasmon. The lowest zero that is sharp, or has little loss, is the plasmon at 9.70 eV.", "Up to 8 eV, the mean ε₂ of the transitions between bands has a local peak of 34 at 3.2 eV. For light polarised across c, the ε₂ of the transitions between bands is already over 1 at 0.3 eV, the lowest energy that is looked at, so no onset is given. A clear window, in which it stays under 1 just above the plasmon, is looked for only where the plasmon lies under 5 eV.", "Between 0.5 and 5 eV, a small sphere of it in water absorbs with its most prominent peak at 0.71 eV, where its cross-section for each volume is 3.7 μm² per μm³ and ε is −4.9 + 20i for the polarisation that absorbs most. By 5 eV that cross-section has risen further, to 57. The sphere's plasmon needs ε₁ near −3.5 and a small ε₂.", "From 2.74 eV to 2.90 eV, ε₁ is negative for one polarisation and positive for another, and that is the widest of several such stretches. But to count as hyperbolic it has to be larger in size than ε₂ in both, and no such range is 0.05 eV wide. Within that stretch it comes nearest at 2.80 eV, where ε is −0.92 + 29i across c and 11 + 32i along c."]}, "run_times": {"this_property": ["r²SCAN single point with independent-particle optics (12 atoms, 324 k-points, 162-point k-mesh for the optics, 226 bands, k·p interpolation between the k-points): 5.0 min on 4 vCPUs (Intel Xeon)."]}}